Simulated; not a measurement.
{"formula": "Tb5S7", "space_group": "C2/m", "property": "surface energy and work function", "of": {"face": "(0 0 1)", "terminations": ["S, with Tb at 0.77 Å beneath it as cut", "S, with Tb at 0.30 Å beneath it as cut"]}, "method": {"name": "r²SCAN on a slab", "program": "our DFT code", "known_error": "In our r²SCAN tests, work functions were 0.2 eV too low on average and up to 0.7 (37 faces of 16 crystals), and five elements' mean surface energies within 21% of measurement; compounds' are untested."}, "notes": ["The surface stress is rough: in our test on one face of a metal, it went from 0.8 to 1.9 N/m with the mesh and the thickness.", "The cut breaks 12.2 Tb–S (2.70 to 2.94 Å) bonds per nm², for the two new faces together.", "The slab's two sides differ, so its energy and stress are their means, and any pair of numbers is in the order of the terminations.", "The slab is bare and stoichiometric. A learned potential (PET-OMat) chose its cut and starting positions, from which r²SCAN relaxed it, with its middle held. A reconstruction may have been missed, and no other thickness was tried.", "The remaining notes are on the crystal's structure and ground state.", "Tb is calculated as trivalent, with its 4f electrons held in the core, so their moment and levels are left out. Its PAW file is pslibrary's, regenerated with an added f projector that was set by agreement with VASP."], "structure": {"cell": {"a": 12.893, "b": 3.821, "c": 11.633, "beta": 104.68}, "sites": [["Tb", "2a", 0, 0, 0], ["Tb", "4i", 0.1118, 0, 0.4213], ["Tb", "4i", 0.3003, 0, 0.1882], ["S", "2d", 0, 0.5, 0.5], ["S", "4i", 0.0417, 0, 0.785], ["S", "4i", 0.2592, 0, 0.6475], ["S", "4i", 0.3409, 0, 0.9488]], "relaxed_in": "r²SCAN", "starting_structure": "a calculated one from the Materials Project", "slab": {"atoms": 12, "thickness_A": 11.3, "surface_cell": {"a": 3.82, "b": 6.72, "gamma": 106.5}}}, "values": {"mean_surface_energy_J_per_m2": 0.67, "work_function_eV": [3.57, 3.05], "mean_tensile_surface_stress_averaged_over_directions_N_per_m": -0.8, "outer_atoms_move_out_from_slab_middle_A": [{"S": -0.1}, {"S": 0.11}]}, "ground_state": {"method": "r²SCAN", "program": "our DFT code", "energy_above_hull_meV_per_atom": 0, "magnetic_order_without_4f_moments": "none"}, "run_times": {"this_property": ["The learned potential PET-OMat, first guess at the structure, which DFT may not use (12 atoms): 12 s on 4 vCPUs (AMD EPYC).", "The learned potential PET-OMat, screening and relaxations of candidate slabs, 3 runs (at most 112 atoms): from 64 s (1 face) to 9.3 min (15 faces) on 16 vCPUs (AMD EPYC), summing to 12 min.", "Our DFT code, r²SCAN relaxation in a fixed cell, 3 runs (cell with vacuum): from 22 s (12 atoms, 60 k-points, 4 steps) to 1.9 min (72 atoms, 12 k-points, 6 steps) on 16 vCPUs (AMD EPYC), summing to 2.9 min.", "Our DFT code, r²SCAN single point, 6 runs: from 19 s (12 atoms, 135 k-points, cell with vacuum) to 94 s (72 atoms, 25 k-points, cell with vacuum) on 16 vCPUs (AMD EPYC), summing to 4.5 min.", "Together these used 5.2 vCPU-hours.", "These runs were for 3 cuts of its faces together."]}}